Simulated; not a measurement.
{"formula": "LaAl3", "space_group": "P6_3/mmc", "property": "Bader charges", "method": {"name": "r²SCAN, with Bader's analysis of the density", "program": "our DFT code", "known_error": "In our tests on over 100 crystals, our DFT code's and VASP's mean charges of an element differed by 0.01 e in the median, and by about 0.3 e at most, in perchlorates, where our DFT code's match a calculation with all the electrons."}, "notes": ["A Bader charge is not an oxidation state: in a salt it's usually smaller, and in an alloy it also counts how the atoms share the space.", "Our own script averages the atoms' charges, and gives any maximum of the density on a bond between two like atoms of a non-metal or metalloid to those atoms.", "Electrons between the atoms, as in an electride, count as an atom's unless the density has a maximum there."], "caution": "The crystal's structure or ground state is in some doubt; see the notes after the results.", "values": {"mean_charges_e": {"La": 1.24, "Al": -0.41}, "mean_basin_volumes_Å3": {"La": 24.2, "Al": 21.8}}, "structure": {"cell": {"a": 6.73, "c": 4.57}, "sites": [["La", "2c", "1/3", "2/3", 0.25], ["Al", "6h", 0.8638, 0.7276, 0.25]], "relaxed_in": "r²SCAN", "starting_structure": "a calculated one from the Materials Project"}, "ground_state": {"method": "r²SCAN", "program": "our DFT code", "energy_above_hull_meV_per_atom": 0, "magnetic_order": "none"}, "notes_on_the_results": {"notes": ["The remaining notes are on the crystal's structure and ground state.", "Learned potentials relaxed some other structures of this formula and put them higher, and DFT didn't calculate them, so one may still be lower."]}, "run_times": {"this_property": ["Our DFT code, r²SCAN single point with Bader charges (8 atoms, 704 k-points): 13 s on 4 vCPUs (Intel Xeon)."]}}